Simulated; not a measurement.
{"formula": "Ga4SbAs3", "space_group": "P-43m", "property": "core-level shift in X-ray photoemission", "of": {"line": "Ga 2p", "reference": "gallium, in space group 64"}, "method": {"name": "r²SCAN without spin–orbit coupling, with a core electron taken out of one atom in a supercell of 32 atoms, and the valence electrons relaxed (ΔSCF). Our own script subtracts the reference crystal's result", "program": "VASP 6.6.1, with our DFT code and pydefect 0.10.1 for a charged supercell's images", "known_error": "In our tests on 31 lines of mostly covalent crystals with a gap and no oxygen or halogen, it missed the measured shifts by 0.3 eV on average, usually too high, and by about 0.9 in diamond, AlN and ZnS, while in ionic oxides most shifts were about 1 eV too high."}, "notes": ["The hole leaves the supercell charged. The screening part includes a correction of +0.18 eV for its periodic images, with the electrons' permittivity of 13.0 that our DFT code gives in r²SCAN.", "Counted from the valence band's top, as the known error's measurements of such crystals are too, a shift tells as much of that top as of the atom's charge. Counted from the Fermi level, as most spectra are, the line would lie higher by up to that top's real distance from the conduction band. The top is r²SCAN's, whose error differs between kinds of state, so a small shift between two crystals with unlike tops may be the functional's.", "If the valence band's top is mainly of the p states of Sb, spin–orbit coupling would raise it, and the shift with it, by tenths of an eV.", "A positive shift is a higher binding energy than the reference's. The initial-state part is from the level's depth in the ground state, and the screening part is positive where the hole is screened less well than in the reference. Satellites, vibrations and surfaces are left out.", "The level's depth is from the crystal's own cell, and the screening part from two runs of the supercell with the same settings, with the hole and without. There the hole's atom is a species of its own, and the others may have softer PAW files.", "The reference was calculated at its measured structure.", "The remaining notes are on the crystal's structure and ground state.", "With spin–orbit coupling a gap in r²SCAN+rVV10 is usually too narrow, so it needn't be nearer the real one than the gap without."], "caution": "The crystal's structure or ground state is in some doubt; see the notes after the results.", "values": {"binding_energy_from_the_valence_band_top_eV": 1116.75, "binding_energy_shift_eV": 0.35, "initial_state_part_eV": -0.15, "screening_part_eV": 0.5, "counted_from": "the valence band's top", "reference_counted_from": "the Fermi level"}, "structure": {"cell": {"a": 5.764}, "sites": [["Ga", "4e", 0.2584, 0.2584, 0.2584], ["Sb", "1a", 0, 0, 0], ["As", "3c", 0, 0.5, 0.5]], "relaxed_in": "r²SCAN+rVV10", "starting_structure": "an ordered model of a disordered alloy, made by putting other elements into a structure from the Materials Project or the Crystallography Open Database and relaxing it with the learned potential PET-OMat"}, "ground_state": {"method": "r²SCAN+rVV10", "program": "our DFT code", "energy_above_hull_meV_per_atom": 29, "magnetic_order": "none"}, "notes_on_the_results": {"notes": ["The remaining notes are on the crystal's structure and ground state.", "In r²SCAN+rVV10, a gap as narrow as this crystal's is often half the real one, or less."]}, "run_times": {"this_property": ["Our DFT code, r²SCAN DFPT permittivity and Born charges with their ground state (8 atoms, 256 k-points, further k-points of its own for the field's response): 22 s on 16 vCPUs (AMD EPYC).", "pydefect, image-charge correction: 2 s on 4 vCPUs (AMD EPYC).", "Its runs, timed or not, include those on its reference."]}}